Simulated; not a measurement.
{"step": "cyclo[CH(SiCl3)CHCHCHCH]* → cyclo[CH(SiCl2)CHCHCHCH]* + Cl*", "face": "TiSi(210)", "about": "Part of a network of reactions for the thermal atomic layer deposition of TiSi on itself. The slab was cut from the crystal at rev-vdW-DF2's lattice (a = 6.520, b = 3.632, c = 4.994 Å), and is 8.2 Å thick, with its lowest 56% of atoms held and Si outermost. In rev-vdW-DF2 it had the lowest surface energy of 38 endings of 9 low-index faces that aren't polar, each in its smallest cell, at chemical potentials midway between those of the film's equilibria with its two neighbouring solids. In rev-vdW-DF2's tests of this slab with Cl, CO and an adatom, a finer k-mesh than the energies' moved an energy of adsorption by up to 0.005 eV (0.3%), a wider cell (where the site was the same) by 0.006 eV (0.4%), and more held layers by 0.03 eV (1.6%), where the percentages are of those energies' mean size.", "method": "Plane-wave PAW DFT in our DFT code. rev-vdW-DF2 made the structures and vibrations, from starts that learned potentials proposed, and r²SCAN+rVV10, optB88-vdW and RPBE are single points on those structures. optB88-vdW is close kin to rev-vdW-DF2, so their agreement shows little, and RPBE has no dispersion, so it binds large fragments too weakly. A star marks what is adsorbed. Each fragment is alone in its cell on a clean face, where a film that grows is crowded and rough. Energies are electronic, with no zero-point energy unless they say so. The slab is Ti32Si32, with its lowest 36 atoms held, in a cell of 0.97 nm² by 27.5 Å, with a dipole correction. Its k-mesh is 2×2 shifted for structures and 3×3 shifted for energies, which are extrapolated from a Gaussian smearing of 0.2 eV. Each energy had a search for lower electronic states. rev-vdW-DF2's also tested for a magnet, and the other methods have spin only where it found one. Wavenumbers are with the slab held still, so by the reduced mass the stretch of a bond to one of its atoms is too low, by up to about half where that atom is much the lighter. Reactants and products are each at their lowest found, and apart, from runs that aren't among those timed here. For a metal complex that any cycle doses, a whole silane, H2, O2, O3 and N2O, that is only among the forms in which it lands from the gas. Free molecules and solids were relaxed in rev-vdW-DF2 too, in cells and meshes of their own, and each method has one cutoff for them and the slab. Atoms count as bonded within 1.22 times the sum of their covalent radii plus 0.1 Å, and hollows of different stacking aren't told apart.", "search": "The learned potential PET-MAD began 18 scans and 40 guesses with the bonds half made, and refined the lowest, which it also tried at 24 other places. Another learned potential climbed from 32 copies of the lowest tops. DFT tried 3 of the lowest paths, and a lower one may exist. Moves between sites and conformers are taken to be faster than the step. One calculator jumped between all these structures, which is the likely cause of any warning on its trajectory's energy.", "known_errors": ["Against 15 barriers of small molecules on Ru, Rh, Ir and NiAl, derived from measurements (three are those of functionals that match molecular beams, one of them RPBE), the mean absolute error was 0.41 eV (46% of the mean size) in rev-vdW-DF2, 0.50 (55%) in r²SCAN+rVV10, 0.35 (39%) in optB88-vdW and 0.16 (18%) in RPBE. On average rev-vdW-DF2 put the 7 from the gas 0.56 eV (77%) too low, the 5 splittings on the surface 0.29 eV (31%) too low and the 3 recombinations 0.28 eV (22%) too high. In rev-vdW-DF2, 29 differences between them of over 0.2 eV (0.87 on average) were 58% off, and 86% had the right sign. So rev-vdW-DF2 missed our pass mark (0.2 eV and 25%, with differences under 50% off and 85% right in sign). RPBE met it. Trends between faces are barely tested. No measured case had a halogen, a precursor or a large ligand, or was on Mo or a silicide.", "A random 162 steps were searched again on PET-MAD alone, about three times as hard and from another seed. In rev-vdW-DF2 its top was over 0.1 eV lower (about 14% of a typical barrier) in 24, and that much higher in 11. Only 10 of the lower ones were converged saddles that lead to the products, and those were at most 0.5 eV lower.", "As a test of the program alone, VASP made r²SCAN+rVV10 single points on the same structures for 1099 steps of smaller fragments without spin. Its barriers differed from our DFT code's by a mean 0.004 eV (0.6% of their mean size), and by at most 0.03."], "outcome": "The top is a saddle that was converged on DFT's forces, with a negative curvature along its mode. DFT relaxations from its two sides gave the structures before and after it. Those could stop at 0.05 eV/Å, so either may be a shelf and no true minimum.", "top_above_the_reactants_eV": {"rev-vdW-DF2": 0.63, "r²SCAN+rVV10": 0.81, "optB88-vdW": 0.73, "RPBE": 1.3, "range": "0.67 eV, 77% of their mean size (0.18 eV without RPBE)"}, "top_above_the_free_molecule_eV": {"rev-vdW-DF2": -0.39, "r²SCAN+rVV10": -0.22, "optB88-vdW": -0.4, "RPBE": 1.62, "range": "2.02 eV, 307% of their mean size (0.18 eV without RPBE)", "signs": "differ, but only by RPBE's"}, "reaction_energy_eV": {"rev-vdW-DF2": -1.64, "r²SCAN+rVV10": -1.49, "optB88-vdW": -1.61, "RPBE": -1.13, "range": "0.51 eV, 35% of their mean size (0.15 eV without RPBE)", "signs": "agree"}, "rates": {"about": "By transition-state theory, at kT/h over the highest in free energy of the top and the two sides, with no tunnelling, diffusion or count of equivalent paths. Where two fragments meet, a constant is per site, and is to be multiplied by both coverages. The adsorbate's atoms vibrate harmonically on a rigid slab, with imaginary modes and those under 50 cm⁻¹ raised to that, which understates the entropy of what is loosely bound.", "°C": [200, 300, 400], "forward": {"rev-vdW-DF2_zero_point_change_to_the_top_eV": -0.08, "rev-vdW-DF2_prefactor_over_the_top_at_300_°C_per_s": "1.5e+11", "log10_rate_constant_per_s": {"rev-vdW-DF2": [5.3, 6.3, 7.1], "r²SCAN+rVV10": [3.4, 4.8, 5.7], "optB88-vdW": [4.2, 5.4, 6.3], "RPBE": [-1.8, 0.5, 2.1], "range": [7.1, 5.8, 5.0], "range_without_RPBE": [1.9, 1.5, 1.4]}}, "backward": {"rev-vdW-DF2_zero_point_change_to_the_top_eV": -0.05, "rev-vdW-DF2_prefactor_over_the_top_at_300_°C_per_s": "2.6e+11", "log10_rate_constant_per_s": {"rev-vdW-DF2": [-12.2, -8.1, -5.2], "r²SCAN+rVV10": [-12.5, -8.3, -5.4], "optB88-vdW": [-13.0, -8.8, -5.8], "RPBE": [-13.9, -9.5, -6.4], "range": [1.7, 1.4, 1.2], "range_without_RPBE": [0.8, 0.7, 0.6]}}, "from_the_gas": {"about": "Of an ideal gas that is trapped at every collision, and then either leaves or takes this step, on 15 sites a nm².", "collisions_per_site_and_s_at_10_Pa": [5700.0, 5200.0, 4800.0], "log10_chance_per_collision": {"rev-vdW-DF2": [-1.9, -2.6, -3.1], "r²SCAN+rVV10": [-3.7, -4.1, -4.3], "optB88-vdW": [-1.9, -2.6, -3.0], "RPBE": [-23.4, -20.3, -18.2], "range": [21.5, 17.7, 15.2], "range_without_RPBE": [1.8, 1.5, 1.3]}}}, "in_rev-vdW-DF2": {"apart": {"cyclo[CH(SiCl3)CHCHCHCH]*": "Cl to 1 Ti", "Cl*": "Cl to 1 Ti", "cyclo[CH(SiCl2)CHCHCHCH]*": "Cl to 1 Ti (×2); Si to 1 Ti"}, "along_the_path": {"before": {"eV_against_the_top_on_the_structures_mesh": -0.59, "parting_Si2–Cl4_Å": 2.11, "bonded": "Cl to 1 Ti; C to 1 Ti; C to 1 Si and 1 Ti"}, "top": {"eV_against_the_top_on_the_structures_mesh": 0.0, "parting_Si2–Cl4_Å": 2.22, "bonded": "Cl to 1 Ti (×2); H to 1 Ti; C to 1 Ti; C to 1 Si and 1 Ti"}, "after": {"eV_against_the_top_on_the_structures_mesh": -0.82, "parting_Si2–Cl4_Å": 3.35, "bonded": "Si to 1 Ti; Cl to 1 Ti; Cl to 2 Ti; H to 1 Ti; C to 1 Ti; C to 1 Si and 1 Ti"}}, "at_the_top": {"bonds_to_the_slab_Å": {"Cl3–Ti(s)": [2.55], "Cl4–Ti(s)": [2.59], "H6–Ti(s)": [2.01], "C11–Ti(s)": [2.2], "C13–Si(s)": [2.04], "C13–Ti(s)": [2.5]}, "own_bonds_Å": {"Cl1–Si2": 2.08, "Si2–Cl3": 2.27, "Si2–Cl4": 2.22, "Si2–C5": 1.9, "C5–H6": 1.15, "C5–C7": 1.5, "C7–C9": 1.36, "C9–C11": 1.45, "C5–C13": 1.55, "C11–C13": 1.5}, "bader_charge_e": -1.29, "bader_charges_e": {"Cl1": -0.72, "Si2": 2.27, "Cl3": -0.7, "Cl4": -0.71, "C5": -0.66, "C7": -0.05, "C9": -0.01, "C11": -0.27, "C13": -0.57}, "work_function_eV": {"clean": 4.59, "with_it": 4.58}, "d_band_centre_of_the_bonded_atoms_when_clean_eV": 1.02, "largest_move_of_a_slab_atom_Å": 0.2, "wavenumbers_cm-1": "112i 63 64 80 95 105 117 131 165 194 198 215 241 271 310 370 398 487 501 613 680 727 775 785 888 900 967 973 995 1027 1049 1098 1151 1252 1280 1328 1507 2341 2874 3009 3090 3121", "structure_Å": "Cl1 0.00 0.00 4.53; Si2 0.20 0.20 2.47; Cl3 0.46 -2.03 2.12; Cl4 -1.21 1.90 2.29; C5 1.92 0.82 1.98; H6 2.12 0.08 1.12; C7 3.11 0.55 2.86; H8 3.29 -0.42 3.34; C9 3.98 1.58 2.78; H10 4.96 1.61 3.28; C11 3.48 2.67 1.96; H12 3.69 3.71 2.26; C13 2.07 2.31 1.61; H14 1.37 2.94 2.20; Ti(s) 1.06 -2.69 -0.27; Ti(s) -1.22 1.70 -0.29; Ti(s) 1.72 0.39 -0.83; Ti(s) 3.70 2.83 -0.22; Si(s) 1.04 2.82 -0.08"}}, "notes": ["cyclo[CH(SiCl3)CHCHCHCH]* is taken as it lands from the gas, with no full bond from its Si to the slab. A form with one may be much lower, and may be the one in which it lands on another face.", "In RPBE the reactant lies above the free molecule at this structure, so that method's rates here mean little."], "run_times": ["a search for a fragment's poses with the learned potential PET-MAD (78 atoms): 1,155 s on 16 vCPUs (Intel Xeon).", "a search for a step's saddles with the learned potential PET-MAD (78 atoms): 1,844 s on 16 vCPUs (Intel Xeon).", "rev-vdW-DF2 search for a saddle and its ends in our DFT code, with the learned potential PET-MAD choosing the steps, 2 runs (78 atoms): 818 to 903 s each on 16 vCPUs (Intel Xeon).", "rev-vdW-DF2 relaxation of a slab in our DFT code (64 atoms): 52 s on 16 vCPUs (Intel Xeon).", "rev-vdW-DF2 single point on a slab in our DFT code, with a search for lower electronic states, 3 runs (64 to 78 atoms): 33 to 349 s each on 16 vCPUs (AMD EPYC, Intel Xeon).", "r²SCAN+rVV10 single point on a slab in our DFT code, with a search for lower electronic states, 2 runs (64 to 78 atoms): 89 to 146 s each on 16 vCPUs (AMD EPYC).", "optB88-vdW single point on a slab in our DFT code, with a search for lower electronic states, 2 runs (64 to 78 atoms): 43 to 72 s each on 16 vCPUs (Intel Xeon).", "RPBE single point on a slab in our DFT code, with a search for lower electronic states, 2 runs (64 to 78 atoms): 33 to 36 s each on 16 vCPUs (AMD EPYC).", "searches for saddles and their ends with a learned potential, and not DFT (78 atoms): 45 s on one shared H100.", "rev-vdW-DF2 force constants of an adsorbate by finite differences in our DFT code, 3 runs (78 atoms): 364 to 879 s each on 16 vCPUs (AMD EPYC, Intel Xeon)."]}